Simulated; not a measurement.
{"formula": "YCr2O6", "space_group": "P-31m", "property": "band gap", "method": {"name": "HSE06, without phonons or spin–orbit coupling", "program": "The DFT code, with its own PAW data", "known_error": "In our tests on 44 magnetic insulators of 3d metals, HSE06 missed the measured gap, mostly an edge of absorption, by 0.7 eV on average, and was usually too wide."}, "notes": ["HSE06 can hold up moments and open a false gap in a compound that is really a metal, as many with one d electron or a mixed valence are.", "The remaining notes are on the crystal's structure and ground state.", "r²SCAN+U can choose the wrong magnetic order, or give one to a crystal that really has none."], "caution": "The crystal's structure or ground state is in some doubt; see the notes after the results.", "values": {"band_gap_eV": 0.96, "gap_type": null, "least_direct_gap_eV": null, "sizes_of_the_largest_moments_within_atomic_spheres_μB": {"Cr": 1.71}}, "structure": {"cell": {"a": 4.946, "c": 4.793}, "sites": [["Y", "1a", 0, 0, 0], ["Cr", "2d", "1/3", "2/3", 0.5], ["O", "6k", 0.3721, 0, 0.2838]], "relaxed_in": "r²SCAN+U (U = 1 eV on Cr)", "starting_structure": "a calculated one from the Open Quantum Materials Database"}, "ground_state": {"method": "r²SCAN+U", "program": "dft", "energy_above_hull_meV_per_atom": 102, "band_gap_eV": 0.0, "magnetic_order": "ferromagnetic"}, "notes_on_the_results": {"notes": ["By itself the majority spin has a gap of 0.96 eV, and the minority spin one of 3.82.", "The band edges were sought over the whole zone, but the least direct gap wasn't.", "HSE06's state is the lowest that the DFT code found in a search among other orbitals, spin states and valences, in the ground state's cell and magnetic order.", "It lies 32 meV per atom below the state that HSE06 reaches without a search, which has no gap.", "Atoms of Cr whose moments are alike in size in r²SCAN+U, at about 1.60 μB, have from 1.30 to 1.71 μB in it.", "Its electrons have less symmetry than the structure, which wasn't relaxed in that state.", "A distortion would probably widen the gap.", "The search can miss a lower state, and doesn't try orders of the charges or orbitals that need a larger cell.", "The gap is from a k-mesh of 150 points, and changes by under 1% on one of 392.", "The structure was relaxed as a metal's, since r²SCAN+U leaves it no gap.", "The remaining notes are on the crystal's structure and ground state.", "The Cr ions lie on a symmetry axis and, by a rough count from the net moment, may have their d level partly filled, and no run started from a Jahn–Teller distortion that alternates from ion to ion. So r²SCAN+U could have missed a gap that needs such a distortion, or an order of the orbitals or charges.", "The crystal comes out as a metal with its U, which suits insulators: a U favours moments, and an order of charges or orbitals that would open a gap can be missed."]}, "run_times": {"this_property": ["HSE06 single point (9 atoms, 150 k-points, spin-polarised): 47 s on 16 vCPUs (Intel Xeon).", "HSE06 search for a lower state of the electrons (9 atoms, 150 k-points, spin-polarised): 22 min on 16 vCPUs (Intel Xeon).", "HSE06 single point with a search for the band edges (9 atoms, 150 k-points, spin-polarised): 65 s on 16 vCPUs (Intel Xeon).", "HSE06 single point with a search for the band edges, on a denser k-mesh (9 atoms, 392 k-points, spin-polarised): 3.3 min on 16 vCPUs (Intel Xeon).", "Together these used 7.4 vCPU-hours."]}}